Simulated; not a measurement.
{"formula": "BaPd5Si3", "space_group": "Cmcm", "property": "relaxed structure and formation energy", "method": {"name": "r²SCAN", "program": "dft", "known_error": "On alloys and other crystals with few anions or none in our tests, it missed measured formation enthalpies by 0.05 eV per atom and volumes by 1.5% on average. Its competing phases and elements may have used any of our builds. Put on one zero, their energies agreed within 0.13 meV per atom in nine of ten, but about one magnetic run in fifty ended in another state."}, "notes": ["A learned potential took the relaxation's first steps, and DFT finished it. No distortion of lower symmetry was looked for, except any that an order of spins or orbitals brings, so the crystal may be unstable against one.", "The hull is built from a list of measured and predicted phases of these elements, in the same method. Most of those were relaxed by a learned potential and then loosely by DFT, which in a few left the potential's cell as it was.", "In our tests the cohesive energies of 22 transition metals missed by 0.4 eV per atom on average, and a compound carries its elements' errors in proportion.", "The states at the Fermi level are averaged over about 0.1 eV.", "A label such as Pd1 counts that element's sites, in the structure's order.", "The formation energy is relative to bcc Ba, fcc Pd (ferromagnetic in r²SCAN, unlike the real metal; the moments lower that metal by about 10 meV per Pd atom) and diamond Si.", "Our list of phases has no other structure of this formula, so none was compared."], "values": {"formation_energy_eV_per_atom": -0.736, "energy_above_hull_meV_per_atom": 0, "cohesive_energy_eV_per_atom": 4.8, "band_gap_eV": 0.0, "states_at_fermi_level_per_eV_per_atom": 0.36, "unenhanced_sommerfeld_coefficient_mJ_per_K2_per_mol_of_atoms": 0.84, "density_g_per_cm3": 7.8, "volume_Å3_per_atom": 17.82, "magnetic_order": "none", "dimensions_of_bonding": 3, "is_polar": false, "nearest_neighbours_Å": {"Pd–Si": 2.35, "Ba–Si": 3.43}, "neighbours": {"Ba": "7 Si (1 at 3.43, 4 at 3.47 and 2 at 3.53 Å), 12 Pd at 3.52 to 3.89 Å and 2 Ba at 3.93 Å", "Pd1": "4 Si at 2.49 Å, 6 Pd (2 at 2.72 and 4 at 2.79 Å) and 2 Ba at 3.80 Å [2 more Si at 3.51 Å]", "Pd2": "4 Si (1 at 2.35, 2 at 2.59 and 1 at 2.61 Å), 5 Pd (1 at 2.72 and 4 at 2.90 Å) and 2 Ba at 3.52 Å", "Pd3": "4 Si (1 at 2.40, 2 at 2.49 and 1 at 2.61 Å), 5 Pd (1 at 2.70, 2 at 2.79 and 2 at 2.90 Å) and 2 Ba at 3.61 Å", "Si1": "6 Pd (4 at 2.49 and 2 at 2.61 Å) and 3 Ba (1 at 3.43 and 2 at 3.53 Å) [2 more Pd at 3.51 Å]", "Si2": "7 Pd at 2.35 to 2.61 Å, 1 Si at 3.06 Å and 2 Ba at 3.47 Å"}, "lowest_mixture_of_other_formulas": [{"formula": "Ba2Pd5Si4", "space_group": "Cmce", "share_of_atoms": 0.489, "formation_energy_eV_per_atom": -0.761, "structure_is_by_analogy": true}, {"formula": "Pd2Si", "space_group": "P-62m", "share_of_atoms": 0.4, "formation_energy_eV_per_atom": -0.683, "structure_is_from": "the Materials Project"}, {"formula": "BaPd3Si", "space_group": "I4_1md", "share_of_atoms": 0.111, "formation_energy_eV_per_atom": -0.724, "structure_is_by_analogy": true}], "energy_above_that_mixture_meV_per_atom": -11}, "structure": {"cell": {"a": 3.93, "b": 12.706, "c": 12.847}, "sites": [["Ba", "4c", 0, 0.1591, 0.25], ["Pd", "4a", 0, 0, 0], ["Pd", "8f", 0, 0.2024, 0.5681], ["Pd", "8f", 0, 0.4463, 0.1449], ["Si", "4c", 0, 0.8894, 0.25], ["Si", "8f", 0, 0.3838, 0.5313]], "relaxed_in": "r²SCAN", "before_relaxation": {"source": "a calculated one from the Alexandria database", "space_group": "Cmcm", "cell": {"a": 3.958, "b": 12.804, "c": 12.945}, "sites": [["Ba", "4c", 0, 0.1587, 0.25], ["Pd", "4a", 0, 0, 0], ["Pd", "8f", 0, 0.2027, 0.5688], ["Pd", "8f", 0, 0.4461, 0.1449], ["Si", "4c", 0, 0.8889, 0.25], ["Si", "8f", 0, 0.3839, 0.532]]}}, "notes_on_the_results": {"notes": ["The relaxed crystal is itself among the listed phases, one from Alexandria.", "No lower state came from starting with parallel spins."]}, "run_times": {"relaxation_and_ground_state": ["The learned potential PET-MAD, first guess at the structure, which DFT may not use (18 atoms): 12 s on 4 vCPUs (AMD EPYC).", "r²SCAN single point, 2 runs (18 atoms): 15 s (96 k-points, light settings) and 24 s (40 k-points, spin-polarised) on 4 vCPUs (AMD EPYC).", "r²SCAN single point, 3 runs (18 atoms): from 13 s (96 k-points, spin-polarised, light settings) to 15 s (324 k-points) on 16 vCPUs (AMD EPYC), summing to 42 s.", "r²SCAN relaxation (18 atoms, 180 k-points, 6 steps): 28 s on 16 vCPUs (AMD EPYC).", "r²SCAN single point with band energies (18 atoms, 180 k-points, bands at 124 k-points): 22 s on 16 vCPUs (AMD EPYC).", "Together these used 28 vCPU-minutes."]}}